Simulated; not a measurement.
{"formula": "ScPdAl4", "space_group": "Cmcm", "property": "orbital make-up of the electronic states", "method": {"name": "r²SCAN, with Löwdin's projections of the states", "program": "our DFT code", "known_error": "In our tests on 61 crystals, our DFT code and VASP agreed within 0.05 eV on a centre and 1 point on a share nine times in ten, but another choice of orbitals often changes a share by 10 to 60% of itself, and typically moves a centre by 0.1 eV, or by 0.3 for an early metal's d and 0.7 for a metal's p."}, "notes": ["Our DFT code projects the states on free atoms' orbitals, made orthogonal by Löwdin's method, and our own script averages over energy, so counts and shares are approximate.", "A shell's centre is the mean energy of the middle 80% of its filled states, over all its element's atoms, and its marks are the means around their 10% and 90% points. Its count includes its share of the bonds, so a formally empty shell has one too.", "Energies are from the Fermi level, and states are counted down to −12 eV, or −17 for Sc 3d and Al 3p. A shell may have gaps between its marks, so its centre is a mean and needn't be a level. Weight in a distant band can pull a mark far out, and the centre too.", "Densities of states are of both spins, and are converged to about 5%, except beside narrow peaks and in dips. Those at the Fermi level are averaged over about 0.1 eV, so beside a steep edge they take in its tail.", "The rest of the states lies in shells that aren't named, such as most elements' outer s, or in no orbital, as between the atoms. Most metals' empty p shells aren't projected on, so their neighbours' counts and shares take in part of that weight.", "The d shell of Sc is wide enough to take in part of the neighbours' states, so its weight in the filled states and at the Fermi level can be too high."], "structure": {"cell": {"a": 4.07, "b": 15.202, "c": 6.681}, "sites": [["Sc", "4c", 0, 0.3803, 0.25], ["Pd", "4c", 0, 0.7279, 0.25], ["Al", "4a", 0, 0, 0], ["Al", "4c", 0, 0.5675, 0.25], ["Al", "8f", 0, 0.1787, 0.0502]], "relaxed_in": "r²SCAN", "starting_structure": "a calculated one from the Alexandria database"}, "values": {"filled_shells": {"Sc 3d": {"electrons_per_atom": 1.9, "centre_eV": -1.89, "lower_mark_eV": -5.4, "upper_mark_eV": -0.3}, "Pd 4d": {"electrons_per_atom": 9.3, "centre_eV": -4.71, "lower_mark_eV": -6.0, "upper_mark_eV": -3.0}, "Al 3p": {"electrons_per_atom": 2.2, "centre_eV": -3.62, "lower_mark_eV": -7.6, "upper_mark_eV": -0.9}}, "states_at_the_fermi_level_per_eV_per_atom": 0.28, "mean_states_per_eV_per_atom_in_ranges_from_the_fermi_level": {"−1.5 to 0 eV": 0.39, "−0.3 to 0 eV": 0.33, "0 to 0.3 eV": 0.26, "0 to 1.5 eV": 0.46}, "shares_at_the_fermi_level_percent": {"Al 3p": 42, "Sc 3d": 37, "Pd 4d": 6, "the rest": 15}, "states_at_the_fermi_level_per_eV_per_atom_of_its_element": {"Sc 3d": 0.64, "Pd 4d": 0.094, "Al 3p": 0.18}}, "ground_state": {"method": "r²SCAN", "program": "our DFT code", "energy_above_hull_meV_per_atom": 80, "magnetic_order": "none"}, "notes_on_the_results": {"notes": ["Within 1.5 eV of the Fermi level the density of states, per eV and atom and averaged over about 0.1 eV, is highest (0.72) at +0.95 eV. Within 1.5 eV of the Fermi level it is lowest (0.26) at +0.10 eV."]}, "run_times": {"this_property": ["Our DFT code, r²SCAN single point with density of states (12 atoms, 486 k-points, 2,890-point k-mesh for the density of states): 84 s on 16 vCPUs (Intel Xeon)."]}}